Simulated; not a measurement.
{"material": "amorphous Sb₂₈Se₇₂", "family": "infrared chalcogenide glasses", "design": {"base": "Se", "second": "Sb", "second_percent": 28, "third": null, "third_percent": 0, "fourth": null, "fourth_percent": 0}, "nominal_atomic_percent": {"Sb": 28.0, "Se": 72.0}, "method": "One cell of this glass. A learned potential (a NEP) made a melt of about 100 atoms at 1400 K. The DFT code then cooled it on r²SCAN+rVV10's own forces, from 1200 to 300 K at 14 K/ps under 0.3 GPa, at Γ, with large-core PAW datasets, a cutoff of 300 eV, a smearing of 0.15 eV, steps of 10 fs and a loose convergence of the electrons. It then relaxed the atoms and the volume at 0 K, with its usual datasets. One cell's values scatter about the glass's. The load was chosen to bring six trial glasses near their measured densities when a learned potential cooled them. So fast a quench leaves more disorder than a real glass has, and the composition may really crystallise or unmix. The DFT code calculated the cells in r²SCAN+rVV10 at Γ, without spin. A cell counts as relaxed if no force is over 0.15 eV/Å. A learned potential proposes how the ions follow a strain or a field, and directions in which it slides are pinned. That can leave one cell's modulus a fifth too high. The moduli are Voigt's averages, an upper bound. Neighbours are counted within 0.4 Å of the sum of their covalent radii but not across four-membered rings, and their means are over the atoms. The mean bond length averages each kind of bond's median. The formation energy is from the elements' crystals, in the same build and at the same cutoff but on their own k-meshes, with no correction. The electrons' responses are plain r²SCAN's. ε∞ and the Born charges are by perturbation theory, on a shifted 2×2×2 mesh. The spectrum is the DFT code's, of independent electrons on a 2×2×2 mesh, with the empty bands raised by HSE06's shift. Tauc's line is fitted where α is 100,000 to 400,000 per cm. The index is at 1550 nm, from that spectrum alone. The index leaves out the defects' absorption, below the Tauc gap or under 0.25 eV in r²SCAN. From that cut up to the foot of the range of Tauc's fit, or to 0.2 eV above the cut if that is higher, ε₂ is capped by a curve of Tauc's form, (1 − cut/E)², which is scaled to meet the spectrum there, so that ε₂ falls to zero with no step. That shape is a choice. The cut, and the share of ε₂ that the cap keeps, are the whole glass's. A nearly gapless cell's index can be a fifth from the others'. In plain r²SCAN this cell's gap is 1.30 eV at Γ, but 1.16 eV on the spectrum's mesh, so a gap at Γ overstates its band gap.", "check_against_measurements": "None of these values has been checked against measurements.", "atoms_in_the_cell": {"Sb": 28, "Se": 72}, "density_g_per_cm3": 4.821, "youngs_modulus_gpa": null, "mean_coordination": 2.28, "mean_bond_length_angstrom": 2.55, "formation_energy_ev_per_atom": -0.099, "static_dielectric_constant": 13.829, "refractive_index": 2.92, "tauc_gap_ev": 1.461, "bulk_modulus_gpa": null, "shear_modulus_gpa": null, "electronic_dielectric_constant": 8.649, "hse06_gap_between_levels_at_gamma_ev": 1.773, "failures": [], "structure_relaxed_by_dft": {"cubic_cell_side_angstrom": 14.632, "positions_angstrom": {"Sb": [[11.317, 1.762, 12.72], [6.899, 3.445, 0.888], [2.966, 3.556, 0.312], [3.891, 5.761, 3.442], [6.941, 5.486, 11.995], [2.297, 0.899, 7.451], [11.654, 11.717, 12.551], [9.307, 8.551, 0.283], [11.963, 7.762, 9.665], [7.952, 6.559, 8.232], [3.367, 7.484, 10.854], [3.384, 8.214, 6.47], [8.649, 13.692, 11.413], [11.714, 10.545, 4.796], [6.594, 12.943, 3.734], [3.829, 14.21, 0.392], [13.263, 1.088, 8.819], [11.675, 1.384, 5.677], [0.801, 11.146, 13.144], [4.41, 9.015, 1.151], [14.617, 5.653, 5.183], [14.612, 13.189, 5.728], [6.499, 3.287, 4.927], [13.964, 4.59, 13.329], [8.847, 6.365, 3.363], [0.68, 5.532, 8.826], [10.68, 11.566, 8.905], [1.509, 1.566, 11.214]], "Se": [[11.722, 9.767, 0.321], [8.141, 1.25, 0.356], [6.154, 13.428, 12.253], [9.232, 8.77, 7.472], [8.689, 13.632, 6.84], [2.354, 4.82, 6.19], [6.466, 11.66, 0.215], [5.381, 14.442, 5.49], [1.835, 1.216, 0.583], [9.948, 13.358, 13.699], [3.119, 11.346, 10.069], [12.761, 8.238, 13.452], [3.004, 12.566, 13.19], [9.99, 6.154, 1.051], [5.102, 2.814, 13.68], [7.085, 9.74, 7.598], [14.224, 7.056, 10.684], [11.889, 1.018, 3.124], [10.969, 6.647, 4.926], [12.955, 4.893, 2.366], [10.871, 7.788, 12.059], [0.856, 9.797, 0.754], [10.451, 4.158, 12.115], [4.64, 6.106, 9.008], [0.026, 1.941, 6.795], [0.183, 14.406, 3.439], [8.019, 7.439, 10.646], [2.293, 8.144, 14.49], [0.951, 7.706, 7.257], [8.655, 11.445, 1.116], [10.277, 2.266, 0.397], [2.503, 14.236, 3.92], [0.097, 5.607, 1.005], [4.608, 9.548, 9.853], [13.419, 2.233, 14.219], [8.831, 3.776, 3.722], [13.659, 12.909, 13.76], [8.447, 9.471, 2.556], [5.165, 10.81, 4.217], [1.539, 10.916, 8.367], [2.974, 2.561, 9.313], [9.421, 4.379, 8.365], [0.562, 14.186, 9.62], [2.931, 10.837, 6.486], [6.481, 9.202, 5.319], [12.094, 13.533, 6.38], [5.573, 4.292, 10.15], [5.389, 0.535, 10.815], [11.586, 13.484, 10.403], [13.202, 5.188, 7.362], [3.131, 2.674, 5.533], [5.99, 9.597, 13.766], [8.615, 12.038, 5.131], [12.788, 10.223, 9.665], [2.721, 8.039, 3.943], [5.53, 6.711, 1.598], [12.226, 8.196, 3.697], [14.035, 2.967, 10.526], [14.056, 3.427, 3.855], [10.43, 13.87, 2.722], [6.506, 0.108, 8.825], [14.27, 10.673, 5.113], [5.134, 13.241, 7.501], [4.887, 6.829, 12.828], [1.883, 4.258, 12.623], [11.785, 11.962, 2.538], [5.799, 5.766, 5.241], [8.733, 11.187, 10.659], [3.191, 12.585, 2.396], [5.269, 2.563, 2.721], [11.209, 4.499, 9.886], [9.047, 1.075, 5.836]]}}, "notes_on_the_results": {"why_null": "Values of youngs_modulus_gpa, bulk_modulus_gpa and shear_modulus_gpa that aren't known to be sound are left out."}, "run_times": ["melt and quench on a learned NEP in LAMMPS, and an anneal on PET-MAD-S 1.6, of which only 4 hot melts are used here, 6 runs (100 atoms): 668 to 1,206 s each on 4 vCPUs (AMD EPYC, Intel Xeon).", "r²SCAN+rVV10 dynamics in the DFT code, for one of a quench's four stages, 16 runs (100 atoms): 181 to 287 s each on one H100.", "r²SCAN+rVV10 relaxation, 4 runs (100 atoms): 146 to 350 s each on 8 vCPUs (AMD EPYC).", "r²SCAN optical spectrum and HSE06 levels in the DFT code, 4 runs (100 atoms): 142 to 387 s each on 16 vCPUs (AMD EPYC, Intel Xeon).", "r²SCAN+rVV10 elastic constants in the DFT code, with the ions' moves proposed by the learned potential PET-MAD-S 1.6, 4 runs (100 atoms): 186 to 434 s each on 16 vCPUs (AMD EPYC).", "r²SCAN response to a field in the DFT code, 4 runs (100 atoms): 22 to 25 s each on one H100.", "r²SCAN+rVV10 force constants in the DFT code, along moves proposed by the learned potential PET-MAD-S 1.6, 4 runs (100 atoms): 151 to 171 s each on 16 vCPUs (AMD EPYC)."]}